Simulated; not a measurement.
{"formula": "Y2BiO2", "space_group": "I4/mmm", "property": "surface energy and work function", "of": {"face": "(1 0 3)", "termination": "O, with Y2Bi at 0.73 Å beneath it as cut"}, "method": {"name": "r²SCAN on a slab", "program": "dft", "known_error": "In our r²SCAN tests, work functions were 0.2 eV too low on average and up to 0.7 (37 faces of 16 crystals), and five elements' mean surface energies within 21% of measurement; compounds' are untested."}, "notes": ["The surface stress is rough: in our test on one face of a metal, it went from 0.8 to 1.9 N/m with the mesh and the thickness.", "The cut breaks 11.6 Y–Bi (3.56 Å), 5.8 Y–O (2.22 Å) and 5.8 Y–Y (3.51 Å) bonds per nm², for the two new faces together.", "The slab is bare and stoichiometric. A learned potential (PET-OMat) chose its cut and starting positions, from which r²SCAN relaxed it. A reconstruction may have been missed, and no other thickness was tried.", "The values leave out spin–orbit coupling."], "caution": "Some of these results are doubtful; see the notes after them.", "values": {"surface_energy_J_per_m2": 0.84, "work_function_eV": 3.56, "tensile_surface_stress_averaged_over_directions_N_per_m": 1.9, "outer_atoms_move_out_from_slab_middle_A": {"O": 0.02}}, "structure": {"cell": {"a": 3.869, "c": 13.49}, "sites": [["Y", "4e", 0, 0, 0.3314], ["Bi", "2a", 0, 0, 0], ["O", "4d", 0, 0.5, 0.25]], "relaxed_in": "r²SCAN", "starting_structure": "a calculated one from the Materials Project", "slab": {"atoms": 25, "thickness_A": 14.7, "surface_cell": {"a": 3.87, "b": 9.11, "gamma": 102.3}}}, "ground_state": {"method": "r²SCAN", "program": "dft", "energy_above_hull_meV_per_atom": 0, "magnetic_order": "none"}, "notes_on_the_results": {"notes": ["The final run, on a finer mesh than the relaxation's, leaves forces of up to 0.08 eV/Å, so the moves are rough."]}, "run_times": {"this_property": ["The learned potential PET-OMat, first guess at the structure, which DFT may not use (5 atoms): 12 s on 4 vCPUs (Intel Xeon).", "The learned potential PET-OMat, screening and relaxations of candidate slabs, 3 runs (at most 112 atoms): from 38 s (1 face) to 4.2 min (12 faces) on 16 vCPUs (AMD EPYC), summing to 5.5 min.", "r²SCAN relaxation in a fixed cell, 4 runs (cell with vacuum, 5 steps): from 58 s (20 atoms, 50 k-points) to 2.6 min (40 atoms, 25 k-points) on 16 vCPUs (AMD EPYC), summing to 6.4 min.", "r²SCAN single point, 6 runs: from 26 s (20 atoms, 98 k-points, cell with vacuum) to 1.8 min (40 atoms, 56 k-points, cell with vacuum) on 16 vCPUs, summing to 5.7 min.", "r²SCAN single point (5 atoms, 1,932 k-points): 69 s on 4 vCPUs (Intel Xeon).", "Together these used 4.8 vCPU-hours.", "These runs were for 4 cuts of its faces together."]}}